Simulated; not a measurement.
{"formula": "Rb3Sb2Br9", "space_group": "P-3m1", "property": "electronic permittivity and Born charges", "method": {"name": "HSE06 perturbation theory, with the ions held, on the structure from r²SCAN+rVV10", "program": "dft", "known_error": "In our tests of HSE06 on 19 crystals without moments, the electronic permittivity was typically 2% from the measured one, and at worst 35% too low."}, "notes": ["The indices and the reflectance, at normal incidence, hold well below the gap and above the vibrations, and the polarisability is by Clausius and Mossotti's relation. A single permittivity is a mean over directions, and the single index and the reflectance follow from the mean electronic permittivity. The principal indices are listed lowest first, and the birefringence is their spread.", "Tensors have x along a and y in the plane of a and b, and a Born tensor is that of the atom at its site's listed position, with a row for each direction of the field. An element's sites are numbered in the structure's order.", "The structure's stability wasn't tested in HSE06.", "The values leave out spin–orbit coupling.", "The remaining notes are on the crystal's structure and ground state.", "A real form can lie above another if it is made at high pressure or temperature. DFT can also misrank two forms, as r²SCAN puts rutile above anatase, and hcp Co above bcc.", "The gap of a halide in r²SCAN+rVV10 is typically 25 to 35% too narrow, by our tests.", "With spin–orbit coupling a gap in r²SCAN+rVV10 is usually too narrow, so it needn't be nearer the real one than the gap without."], "caution": "The crystal's structure or ground state is in some doubt; see the notes after the results.", "structure": {"cell": {"a": 7.736, "c": 9.597}, "sites": [["Rb", "1a", 0, 0, 0], ["Rb", "2d", "1/3", "2/3", 0.3329], ["Sb", "2d", "1/3", "2/3", 0.8072], ["Br", "3e", 0.5, 0, 0], ["Br", "6i", 0.1658, 0.8342, 0.6582]], "relaxed_in": "r²SCAN+rVV10", "starting_structure": "a calculated one from the Materials Project"}, "values": {"electronic_permittivity": 4.16, "refractive_index": 2.04, "principal_refractive_indices": [2.033, 2.044, 2.044], "birefringence": 0.011, "reflectance_below_the_gap": 0.117, "electronic_polarisability_Å3_per_formula_unit": 60.9, "electronic_permittivity_tensor": [[4.18, 0, 0], [0, 4.18, 0], [0, 0, 4.13]], "born_charges_e": [{"site": "Rb1", "mean": 1.26, "tensor": [[1.45, 0, 0], [0, 1.45, 0], [0, 0, 0.89]]}, {"site": "Rb2", "mean": 1.31, "tensor": [[1.21, 0, 0], [0, 1.21, 0], [0, 0, 1.5]]}, {"site": "Sb", "mean": 4.73, "tensor": [[4.72, 0, 0], [0, 4.72, 0], [0, 0, 4.75]]}, {"site": "Br1", "mean": -1.72, "tensor": [[-0.62, 0, 0], [0, -2.77, -2.01], [0, -1.29, -1.77]]}, {"site": "Br2", "mean": -1.36, "tensor": [[-1.79, 0.72, -0.92], [0.72, -0.96, 0.53], [-1.06, 0.61, -1.35]]}]}, "ground_state": {"method": "r²SCAN+rVV10", "program": "dft", "energy_above_hull_meV_per_atom": 14, "magnetic_order": "none"}, "notes_on_the_results": {"notes": ["The remaining notes are on the crystal's structure and ground state.", "The crystal lies 14 meV per atom above another structure of this formula, one from the Materials Project in space group P2_1/c."]}, "run_times": {"this_property": ["HSE06 single point (14 atoms, 18 k-points): 13 s on 16 vCPUs (AMD EPYC).", "HSE06 DFPT permittivity and Born charges with their ground state (14 atoms, 18 k-points, further k-points of its own for the field's response): 83 s on 32 vCPUs (Intel Xeon).", "Together these used 48 vCPU-minutes."]}}